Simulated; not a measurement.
{"formula": "Ni2SiO4", "space_group": "Fd-3m", "property": "orbital make-up of the electronic states", "method": {"name": "r²SCAN+U (U = 2.4 eV on Ni), with Löwdin's projections of the states", "program": "our DFT code", "known_error": "In our tests on eleven compounds of Cr to Ni, VASP's U, which acts on other orbitals than our DFT code's, gave the d states 1 to 9 points more of the valence edge, in one made the lowest empty state another band's, and moved the d states' centre up by up to 0.4 eV and the anion's p down by up to 0.6 in the five where those were compared, while another choice of orbitals often changes a share by 10 to 60% of itself."}, "notes": ["Our DFT code projects the states on free atoms' orbitals, made orthogonal by Löwdin's method, and our own script averages over energy, so counts and shares are approximate.", "A shell's centre is the mean energy of the middle 80% of its filled states, over all its element's atoms, and its marks are the means around their 10% and 90% points. Its count includes its share of the bonds, so a formally empty shell has one too.", "What a shell has below the lowest energy that is counted, as in the 2s bands of N, O and F, is left out, so its count can be short.", "Energies are from the valence-band top, and states are counted down to −12 eV. A shell may have gaps between its marks, so its centre is a mean and needn't be a level. Weight in a distant band can pull a mark far out, and the centre too.", "The U lowers the filled states of the shell that it acts on and raises the empty ones, so these figures depend on its size.", "The shares of the highest filled and the lowest empty state are means over any states that are degenerate with them. Those within 0.3 eV can differ, since a flatter band nearby can outweigh that state.", "The rest of the states lies in shells that aren't named, such as most elements' outer s, or in no orbital, as between the atoms. Most metals' empty p shells aren't projected on, so their neighbours' counts and shares take in part of that weight.", "The remaining notes are on the crystal's structure and ground state.", "The measured crystal that matches it was made under high pressure, and may be only metastable at normal pressure.", "In our tests on oxides of divalent Mn or Ni, the gap in r²SCAN with a U was mostly too narrow, by up to 1.8 eV.", "r²SCAN+U can choose the wrong magnetic order, or give one to a crystal that really has none."], "structure": {"origin_choice": 2, "cell": {"a": 8.057}, "sites": [["Ni", "16c", 0, 0, 0], ["Si", "8b", 0.375, 0.375, 0.375], ["O", "32e", 0.2563, 0.2563, 0.2563]], "relaxed_in": "r²SCAN+U (U = 2.4 eV on Ni)", "starting_structure": "a measured one from the Crystallography Open Database"}, "values": {"filled_shells": {"Ni 3d": {"electrons_per_atom": 8.2, "centre_eV": -2.77, "lower_mark_eV": -5.6, "upper_mark_eV": -1.0}, "Si 3p": {"electrons_per_atom": 0.9, "centre_eV": -5.17, "lower_mark_eV": -6.8, "upper_mark_eV": -2.0}, "O 2p": {"electrons_per_atom": 5.2, "centre_eV": -3.61, "lower_mark_eV": -6.8, "upper_mark_eV": -0.9}}, "shares_within_0.3_eV_of_the_valence_band_top_percent": {"O 2p": 72, "Ni 3d": 26, "the rest": 1}, "shares_within_0.3_eV_of_the_conduction_band_bottom_percent": {"Ni 3d": 84, "O 2p": 10, "Si 3p": 2, "the rest": 5}, "shares_of_the_highest_filled_state_percent": {"O 2p": 75, "Ni 3d": 25, "the rest": 1}, "shares_of_the_lowest_empty_state_percent": {"Ni 3d": 83, "O 2p": 6, "Si 3p": 3, "the rest": 8}}, "ground_state": {"method": "r²SCAN+U", "program": "our DFT code", "energy_above_hull_meV_per_atom": 0, "magnetic_order": "antiferromagnetic"}, "run_times": {"this_property": ["Our DFT code, r²SCAN+U single point with density of states (28 atoms, 75 k-points, 700-point k-mesh for the density of states, spin-polarised): 99 s on 16 vCPUs (AMD EPYC)."]}}